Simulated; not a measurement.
{"material": "amorphous Ho₀.₆Al₀.₄O₁.₅ on GaN", "family": "amorphous insulators on GaN and silicon carbide", "design": {"channel": "GaN", "host": "Ho", "guest": "Al", "share": 0.4, "nitrogen": 0}, "what": "one cell of amorphous Ho₀.₆Al₀.₄O₁.₅", "formula": "Al17Ho25O63", "method": "Quenched from the melt with the learned potential PET-MAD, which also gave the vibrations, and relaxed with its cell in r²SCAN (our DFT code). The gap with vibrations is from one snapshot, so its difference from the gap at rest is noisy. A gap is at Γ. It passes over one filled level for every 20 anions, and up to as many empty ones that are spread over fewer than ten atoms. The optical permittivity is from r²SCAN in VASP.", "check_against_measurements": {"summary": "Barriers for holes were compared with 18 photoemission values from three groups, mostly of simple oxides on GaN. A change of insulator within one group's values was 0.63 eV off, against 1.03 eV for predicting no change, but among the metal oxides alone it was hardly better than predicting no change. Barriers for electrons failed the same check (1.6 eV off, no better than no change), and oxynitrides, the interface's own dipole and the other properties are unchecked.", "properties": {"barrier for holes": {"bar": "missed, with an error in a change of 0.63 eV, where 0.5 was allowed and predicting no change gives 1.03", "least_change_taken_as_resolved": "0.65 eV"}}, "failed": {"barrier for electrons": "an error in a change of 1.63 eV, against a bar of 0.50 and 1.60 for predicting no change"}}, "known_limit": "Against 12 measured cases on GaN and SiC, ten of this method's conduction edges were within about 0.8 eV, as often high as low. MgO's was about 3 eV too low, and that of an oxide of Al and Ti 1.5 eV too high. So a change in the barrier for electrons between insulators was no better than predicting none. Where our DFT code holds a lanthanide's 4f shell in the core, it uses pslibrary's PAW files with an added f projector. That projector was set by agreement with VASP, so a repeat in VASP isn't wholly independent.", "caveats": ["The learned potential treated Ho as Y. DFT has Ho with its 4f shell in the core, so the edges leave out any 4f levels.", "By our own rule, a cell is partly crystallised if its cations' strongest Bragg peak is over half a perfect crystal's. Glassy ones have 0.15 to 0.4 of it, and some lie between.", "The hybrid's gaps of these glasses can miss those of real films by about 2 eV either way. Silica's is 9.9 eV against a measured 8.9 (Afanas'ev and Stesmans, 2000), and MgO's barriers on GaN are 2.3 eV for holes and 0.1 for electrons, against a measured 1.2 and 2.8 (Supardan and colleagues, 2019)."], "quench_ps": 13.8, "partly_crystallised": false, "density_g_cm3": 6.706, "optical_permittivity_zz": 3.407, "gap_ev": {"r2scan": 4.544, "hse06": 5.546, "dielectric_dependent_pbe0": 6.691, "dielectric_dependent_pbe0_with_vibrations": 6.414}, "cations": {"Al": {"anions_around": 4.176, "median_bond_angstrom": 1.77}, "Ho": {"anions_around": 6.64, "median_bond_angstrom": 2.287}}, "largest_force_left_ev_angstrom": 0.029, "structure_from_learned_potential": {"lattice_angstrom": [[11.242, 0.0, 0.0], [0.0, 11.242, 0.0], [0.0, 0.0, 11.242]], "sites_fractional": [["O", 0.5408, 0.7096, 0.0105], ["Ho", 0.0567, 0.5665, 0.3334], ["O", 0.685, 0.9673, 0.3315], ["O", 0.1871, 0.0401, 0.0143], ["O", 0.6643, 0.2735, 0.6555], ["O", 0.9814, 0.3842, 0.3729], ["Al", 0.2858, 0.0012, 0.6563], ["Al", 0.884, 0.3295, 0.4853], ["Ho", 0.8418, 0.5979, 0.0278], ["Al", 0.9848, 0.1423, 0.7953], ["Al", 0.9345, 0.8426, 0.2794], ["Al", 0.5604, 0.6418, 0.6016], ["Ho", 0.5662, 0.9089, 0.0039], ["O", 0.8588, 0.1762, 0.4889], ["O", 0.3472, 0.8608, 0.6598], ["O", 0.2007, 0.5942, 0.7646], ["Al", 0.2091, 0.1375, 0.8926], ["O", 0.6506, 0.7758, 0.5778], ["O", 0.8792, 0.4299, 0.6059], ["Ho", 0.8086, 0.4061, 0.2321], ["O", 0.4256, 0.2786, 0.137], ["O", 0.4625, 0.101, 0.2813], ["Ho", 0.5904, 0.3746, 0.0454], ["Al", 0.0534, 0.2638, 0.287], ["O", 0.6507, 0.277, 0.2185], ["O", 0.5376, 0.7019, 0.7555], ["O", 0.7013, 0.0303, 0.6572], ["O", 0.9248, 0.73, 0.6832], ["O", 0.6099, 0.1696, 0.4526], ["Ho", 0.0415, 0.8851, 0.7702], ["Ho", 0.2497, 0.7067, 0.6052], ["Al", 0.972, 0.7441, 0.532], ["O", 0.4122, 0.6057, 0.558], ["Ho", 0.0292, 0.0286, 0.4879], ["O", 0.806, 0.3884, 0.0225], ["O", 0.4595, 0.5239, 0.1768], ["O", 0.3296, 0.2355, 0.8868], ["O", 0.4231, 0.3305, 0.3908], ["Al", 0.7639, 0.5318, 0.513], ["O", 0.2357, 0.0266, 0.5092], ["Ho", 0.2797, 0.249, 0.5328], ["O", 0.8593, 0.2284, 0.7964], ["Ho", 0.6997, 0.7722, 0.378], ["Ho", 0.5594, 0.3738, 0.5266], ["O", 0.0658, 0.7596, 0.2858], ["Ho", 0.0439, 0.4983, 0.6848], ["O", 0.0814, 0.6188, 0.5254], ["Al", 0.5629, 0.6369, 0.1475], ["O", 0.6114, 0.582, 0.4475], ["O", 0.293, 0.7709, 0.3897], ["Al", 0.7202, 0.1535, 0.5663], ["O", 0.9358, 0.017, 0.8848], ["O", 0.9655, 0.4971, 0.8715], ["Ho", 0.3013, 0.4216, 0.8067], ["O", 0.7502, 0.3966, 0.4271], ["O", 0.9081, 0.8629, 0.4339], ["O", 0.1169, 0.1934, 0.409], ["O", 0.1944, 0.8219, 0.8765], ["O", 0.1951, 0.0409, 0.7723], ["O", 0.4719, 0.4803, 0.9048], ["Al", 0.5027, 0.2534, 0.2752], ["O", 0.0946, 0.8466, 0.5816], ["O", 0.3895, 0.9528, 0.0534], ["O", 0.1613, 0.2772, 0.1737], ["O", 0.1738, 0.3577, 0.6537], ["O", 0.6348, 0.2602, 0.8976], ["Ho", 0.7628, 0.391, 0.7948], ["Ho", 0.3053, 0.1066, 0.1581], ["Ho", 0.7374, 0.081, 0.8518], ["Ho", 0.0094, 0.3571, 0.0135], ["O", 0.1956, 0.4654, 0.9859], ["O", 0.5426, 0.0154, 0.8419], ["Al", 0.5481, 0.6145, 0.885], ["Ho", 0.8782, 0.901, 0.0317], ["O", 0.2471, 0.959, 0.2781], ["Al", 0.3218, 0.9291, 0.4165], ["O", 0.8572, 0.6403, 0.4484], ["Al", 0.5582, 0.037, 0.3855], ["O", 0.6902, 0.5456, 0.1469], ["O", 0.4181, 0.3463, 0.6575], ["O", 0.404, 0.1016, 0.6409], ["Al", 0.2535, 0.8939, 0.002], ["Ho", 0.5352, 0.9193, 0.6615], ["O", 0.827, 0.7675, 0.1918], ["Ho", 0.4897, 0.2033, 0.7795], ["O", 0.0825, 0.2278, 0.8825], ["O", 0.4721, 0.9345, 0.4611], ["O", 0.6753, 0.5331, 0.6487], ["O", 0.959, 0.7449, 0.947], ["O", 0.9212, 0.2429, 0.2008], ["O", 0.7335, 0.8623, 0.89], ["Ho", 0.7515, 0.727, 0.7578], ["O", 0.2225, 0.7717, 0.1015], ["O", 0.9367, 0.9818, 0.2105], ["O", 0.2387, 0.5343, 0.298], ["Ho", 0.4164, 0.6092, 0.3581], ["Ho", 0.779, 0.1033, 0.2256], ["Al", 0.2096, 0.8071, 0.2527], ["O", 0.9717, 0.5121, 0.1543], ["O", 0.7054, 0.5775, 0.8834], ["O", 0.9954, 0.059, 0.6656], ["Ho", 0.1323, 0.6504, 0.9481], ["O", 0.7205, 0.03, 0.0576], ["O", 0.5438, 0.7354, 0.2649], ["Ho", 0.2933, 0.4253, 0.1466]]}, "structure_after_r2scan": {"lattice_angstrom": [[11.324, -0.106, -0.011], [-0.106, 11.145, -0.135], [-0.011, -0.135, 10.97]], "sites_fractional": [["O", 0.5443, 0.7161, 0.0211], ["Ho", 0.0668, 0.563, 0.3316], ["O", 0.6924, 0.9589, 0.3359], ["O", 0.1822, 0.0388, 0.0145], ["O", 0.6635, 0.2735, 0.6529], ["O", 0.9864, 0.3833, 0.374], ["Al", 0.2873, 0.0023, 0.6597], ["Al", 0.8837, 0.3279, 0.4828], ["Ho", 0.8426, 0.6062, 0.035], ["Al", 0.9804, 0.1468, 0.7916], ["Al", 0.9351, 0.8398, 0.2768], ["Al", 0.5574, 0.6387, 0.6065], ["Ho", 0.5664, 0.9178, 0.0121], ["O", 0.8546, 0.1731, 0.4764], ["O", 0.3487, 0.8631, 0.6609], ["O", 0.1988, 0.5887, 0.764], ["Al", 0.2037, 0.1415, 0.8948], ["O", 0.6481, 0.7745, 0.581], ["O", 0.8768, 0.4279, 0.6095], ["Ho", 0.8135, 0.4092, 0.231], ["O", 0.431, 0.2746, 0.1346], ["O", 0.4799, 0.0836, 0.2574], ["Ho", 0.5937, 0.381, 0.0521], ["Al", 0.0565, 0.2613, 0.2822], ["O", 0.6561, 0.2789, 0.2165], ["O", 0.5367, 0.7037, 0.7623], ["O", 0.6998, 0.0315, 0.6563], ["O", 0.9192, 0.739, 0.6835], ["O", 0.6118, 0.1654, 0.4409], ["Ho", 0.0343, 0.8896, 0.767], ["Ho", 0.2451, 0.7087, 0.6143], ["Al", 0.9703, 0.7406, 0.5313], ["O", 0.4065, 0.6119, 0.5637], ["Ho", 0.0344, 0.0233, 0.4803], ["O", 0.8069, 0.3964, 0.0218], ["O", 0.4644, 0.5229, 0.1797], ["O", 0.3256, 0.2401, 0.8908], ["O", 0.4221, 0.3073, 0.3905], ["Al", 0.7619, 0.5273, 0.5173], ["O", 0.2372, 0.027, 0.5097], ["Ho", 0.2832, 0.2408, 0.5302], ["O", 0.8589, 0.2345, 0.7973], ["Ho", 0.7062, 0.7697, 0.3867], ["Ho", 0.5587, 0.3668, 0.5224], ["O", 0.0654, 0.7578, 0.2847], ["Ho", 0.0471, 0.488, 0.682], ["O", 0.078, 0.6154, 0.5281], ["Al", 0.5672, 0.6397, 0.1568], ["O", 0.6039, 0.5683, 0.4537], ["O", 0.2898, 0.7678, 0.387], ["Al", 0.7187, 0.1517, 0.5615], ["O", 0.9304, 0.0231, 0.8827], ["O", 0.968, 0.5028, 0.8712], ["Ho", 0.3008, 0.4236, 0.8051], ["O", 0.7515, 0.3925, 0.4252], ["O", 0.9065, 0.8578, 0.4343], ["O", 0.1193, 0.1879, 0.403], ["O", 0.1864, 0.8168, 0.862], ["O", 0.1914, 0.0411, 0.7723], ["O", 0.4697, 0.4808, 0.9102], ["Al", 0.511, 0.2405, 0.2709], ["O", 0.0954, 0.8462, 0.5778], ["O", 0.3843, 0.9531, 0.0395], ["O", 0.1644, 0.2787, 0.1681], ["O", 0.1758, 0.3523, 0.6511], ["O", 0.6372, 0.2664, 0.899], ["Ho", 0.7635, 0.3959, 0.799], ["Ho", 0.3085, 0.1036, 0.1542], ["Ho", 0.7345, 0.088, 0.8548], ["Ho", 0.0078, 0.3619, 0.0127], ["O", 0.1921, 0.4681, 0.984], ["O", 0.5435, 0.023, 0.8471], ["Al", 0.5479, 0.617, 0.8927], ["Ho", 0.8738, 0.9101, 0.0316], ["O", 0.2518, 0.958, 0.2761], ["Al", 0.3224, 0.9257, 0.4181], ["O", 0.8534, 0.6358, 0.4493], ["Al", 0.5612, 0.0255, 0.3769], ["O", 0.6932, 0.5493, 0.1576], ["O", 0.4195, 0.3476, 0.6573], ["O", 0.4058, 0.1031, 0.6441], ["Al", 0.2478, 0.8929, 0.9902], ["Ho", 0.5351, 0.9201, 0.6661], ["O", 0.8282, 0.7665, 0.1836], ["Ho", 0.4873, 0.2098, 0.7863], ["O", 0.081, 0.2319, 0.8809], ["O", 0.471, 0.9354, 0.462], ["O", 0.6779, 0.5364, 0.6568], ["O", 0.9523, 0.7525, 0.9444], ["O", 0.9239, 0.2457, 0.1928], ["O", 0.7265, 0.8706, 0.8926], ["Ho", 0.7497, 0.7284, 0.7626], ["O", 0.2169, 0.7711, 0.092], ["O", 0.9376, 0.9848, 0.2189], ["O", 0.244, 0.528, 0.2942], ["Ho", 0.4143, 0.611, 0.3627], ["Ho", 0.7836, 0.1075, 0.2411], ["Al", 0.2083, 0.8061, 0.2475], ["O", 0.9739, 0.5181, 0.1554], ["O", 0.7035, 0.582, 0.8922], ["O", 0.994, 0.0622, 0.6585], ["Ho", 0.1213, 0.6486, 0.9428], ["O", 0.7226, 0.0377, 0.066], ["O", 0.5454, 0.7367, 0.2796], ["Ho", 0.3, 0.4212, 0.1367]]}, "run_times": ["r²SCAN and HSE06 on the channel's crystal in our DFT code (4 atoms): 11 s on 16 vCPUs (Intel Xeon).", "melt, quench and vibrations of the glass with PET-MAD, 6 runs (105 atoms): 2,509 to 5,559 s each on 4 vCPUs (AMD EPYC).", "r²SCAN relaxation of the glass in our DFT code, 6 runs (105 atoms): 148 to 268 s each on 16 vCPUs (AMD EPYC, Intel Xeon).", "levels of the glass in our DFT code, once with HSE06 and twice with dielectric-dependent PBE0, 6 runs (105 atoms): 164 to 646 s each on 16 vCPUs (AMD EPYC, Intel Xeon).", "melt and quench of the insulator on the channel with PET-MAD, 10 runs (287 atoms): 1,121 to 1,244 s each on 16 vCPUs (AMD EPYC).", "r²SCAN relaxation of the stack in our DFT code, 10 runs (377 atoms): 334 to 867 s each on 16 vCPUs (AMD EPYC, Intel Xeon)."]}